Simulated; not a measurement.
{"formula": "KBH4", "space_group": "P4_2/nmc", "property": "point defect", "of": {"defect": "interstitial H"}, "method": {"name": "HSE06 supercell at one k-point, with the atoms held where r²SCAN left them after a search in PBEsol, and corrected for its size", "program": "VASP 6.6.1, with our DFT code for the band gap and the permittivities, and pydefect 0.10.1 for the correction", "known_error": "Hydrogen's levels were 0.09 eV from measured ones on average in eight semiconductors, though in wide gaps it came out deep where a shallow state is also seen."}, "notes": ["Charges from +1 to −1 were calculated, in a supercell of 96 atoms whose images lie 11.4 Å apart. There, at one mean-value k-point, away from Γ, VASP relaxed eleven defect structures with PBEsol, and then, with r²SCAN, the best at each charge that the defect held. A relaxation stops, often at its first step in the second functional, once it is predicted to gain under 4 meV more in the first or 8 meV in the second, and that gain is counted. One that runs out of steps may have up to 50 meV left. The size correction (after Kumagai and Oba) uses a static permittivity of 4.2 to 4.6 by axis.", "Only its likeliest places were calculated, so a lower one may have been missed. Only the nearest neighbours are listed, so longer bonds may be left out.", "The remaining notes are on the crystal's structure and ground state.", "The gap in r²SCAN is typically 20 to 30% too narrow, by our tests."], "caution": "Some of these results are doubtful; see the notes after them.", "values": {"host_band_gap_eV": 7.4, "stable_charges": [1, 0, -1], "transition_levels": [{"charges": "+1/0", "above_valence_band_eV": 4.3, "below_conduction_band_eV": 3.1}, {"charges": "0/-1", "above_valence_band_eV": 4.34, "below_conduction_band_eV": 3.06}]}, "structure": {"origin_choice": 2, "cell": {"a": 4.676, "c": 6.555}, "sites": [["K", "2a", 0.75, 0.25, 0.75], ["B", "2b", 0.75, 0.25, 0.25], ["H", "8g", 0.25, 0.5362, 0.6423]], "relaxed_in": "r²SCAN", "starting_structure": "a measured one, of the deuterated compound, from the Crystallography Open Database"}, "ground_state": {"method": "r²SCAN", "program": "our DFT code", "energy_above_hull_meV_per_atom": 0, "magnetic_order": "none"}, "notes_on_the_results": {"notes": ["VASP then ran HSE06 on three of the defect's structures and on the perfect cell, with the atoms held. Those are the states that were stable in r²SCAN or might become so, and the hybrid hasn't tested any other charge. The valence-band top is the perfect cell's highest level, moved by r²SCAN's step from its k-point to the true top, and the gap of 7.4 eV is HSE06's by our DFT code.", "As the Fermi level rises through the gap, the defect's charge goes from +1 to 0, then −1. (+1/0) lies 4.30 eV above the valence-band top and 3.10 eV below the conduction-band bottom. (0/−1) lies 4.34 eV above the valence-band top and 3.06 eV below the conduction-band bottom.", "Counting from the valence-band top, the study from r²SCAN's energies, in the same gap, has (+1/0) at 4.07 eV; (0/−1) at 4.43 eV.", "At a charge of −1, it has 1 B at 1.23 Å, and one H atom has moved 1.4 Å away from it. At a charge of 0, with one unpaired electron and 86% of the atoms' spin on one B and one H, it has 1 H at 0.98 Å, and 4 H atoms have moved 1.3 to 1.5 Å off their sites. At a charge of +1, it has 1 H at 0.88 Å.", "The charge 0 is stable by only 0.02 eV, which is within this method's error, so it may not be stable at all. HSE06 often makes so wide a gap too narrow, by a few tenths of an eV or, in the widest, by over 2 eV, so levels may lie further from one edge or both than is given, and one just inside the true gap may be missed."]}, "run_times": {"this_property": ["Our DFT code, r²SCAN single point (12 atoms, 64 k-points): 6 s on 4 vCPUs (AMD EPYC).", "Our DFT code, HSE06 single point with band energies (12 atoms, 32 k-points, bands at 2 k-points): 12 s on 16 vCPUs (AMD EPYC).", "Our DFT code, r²SCAN single point with band energies (12 atoms, 180 k-points, bands at 4 k-points): 8 s on 4 vCPUs (AMD EPYC).", "Our DFT code, r²SCAN DFPT Γ-point phonons, permittivity and Born charges with their ground state (12 atoms, 64 k-points, further k-points of its own for the field's response): 12 s on 16 vCPUs (AMD EPYC).", "pydefect, finite-size charge corrections, 13 runs: 2 s each on 4 vCPUs, summing to 26 s.", "Its runs, timed or not, include those on the perfect crystal, and the semilocal search for the defect's structures."]}}